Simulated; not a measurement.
{"compound": "HgI2", "formula": "HgI2", "g_per_mol": 454.4, "ligands_with_charges_guessed_from_their_bond_lengths": {"I": "[I-]"}, "crystal": "The start is a measured structure (at 200 K, Hostettler et al., 2002, doi:10.1107/S010876810201618X; COD 2103470). As it's used here, it's in P4_2/nmc and is made of endless layers, with 8 HgI2 in a primitive cell.", "method": "Plane-wave PAW DFT in VASP 6.6.1, at 520 eV, without spin–orbit coupling. rev-vdW-DF2 relaxed the crystal, with its cell and in its starting symmetry unless a mode at Γ proved clearly unstable, and the free molecule. r²SCAN-D4, r²SCAN+rVV10 and, in all but the dearest crystals, PBE0-D4 are single points on those structures. The compound is taken to stay this crystal and to evaporate whole: melting, other crystal forms, the loss of a ligand and decomposition weren't calculated, so a value doesn't show that it can be sublimed. Each molecule is in a cube that keeps it over 9 Å from its images, with a dipole correction. The crystal's k-mesh is 2×2×2 for its energies, in a primitive cell of 8.8×8.8×12.5 Å. PBE0's exact exchange is cut off at 7 Å in both phases. No other size of molecule was tried in the vapour. Every method shares rev-vdW-DF2's harmonic vibrations. The crystal has no thermal expansion or disorder, which overstates the entropy of sublimation and the pressure. The gas is ideal, with one conformer and any mirror image. Above its melting point the real pressure is the liquid's, which is lower. The vibrations come from finite differences, of 0.007 Å in the gas and 0.007 Å in the crystal, in a cell of 96 atoms at one k-point, with Phonopy and no dipole–dipole correction. Imaginary modes count as real, and none as under 8 cm⁻¹.", "known_errors": ["In a check against measurements, rev-vdW-DF2 met our marks for enthalpies and temperatures, but missed our mark for changes between like compounds. They're mostly halides, carbonyls, cyclopentadienyls and β-diketonates, with no amide or alkoxide. Some vibrations, single points and gases' shapes were redone after its first scores.", "On 69 measured crystals the enthalpy's mean error was 13% in rev-vdW-DF2, 13% in r²SCAN-D4, 19% in r²SCAN+rVV10 and 11% in PBE0-D4, with biases of +8%, +3%, +17% and +3%. Part of that is the measurements', as two of one compound differ by 13% on average, in the 39 that have several. In rev-vdW-DF2 the change between 92 like pairs was off by 14 kJ/mol (81% of its mean size), with the right sign in 40 of the 53 changes of 10 kJ/mol or more.", "On 29, the kelvins at which a measured pressure is reached were off by 8%, 12%, 8% and 12%, in that order of methods, and the pressures by a mean 1.0, 1.6, 1.0 and 1.7 powers of ten. For the 16 metal-organics, hypothetical packings included, log10 of the calculated pressure over the measured one averaged +1.2, +1.9, +0.1 and +2.4, and 9 M(acac)3's entropies of sublimation were 12 to 20% too high, which r²SCAN+rVV10's high enthalpies offset.", "Hypothetical packings were off by 24% in 25 enthalpies and 15% in 6 temperatures, in rev-vdW-DF2. The worst temperature, ZrBr4's, was off by -44%.", "A second DFT program, our DFT code, repeated 44 early crystals' static energies on the same structures. It differed by a mean 1.5% in r²SCAN+rVV10, but was always lower in rev-vdW-DF2: by 4 to 7% for compounds with carbon, and by up to 18% for halides.", "In small crystals, 680 eV (six tested) or finer grids (five) moved the static energies by 0.6% at most. Another 3 Å on the least vacuum and the mesh's least repeat (eleven) moved them by up to 0.3%, or 2% in SbI3. A larger cell for the vibrations moved six crystals' entropies by up to 1.6%, and their lowest optical modes by up to 7%, but in 39 whose first cell had forces of over 0.04 eV/Å it moved the entropy by up to 6%, and in 17 of those a low mode by 10 to 58%. ", "For a random 30 early molecules of over 35 atoms, a longer search of the gas's shapes, from another seed, gained at most 0.6 kJ/mol (0.3% of the static energy). "], "spin": {"net_unpaired_electrons": "0", "about": "No other spin of the crystal's own molecule was calculated."}, "sublimation": [{"change": "HgI2, crystal → HgI2, gas", "static_energy_kJ_per_mol": {"rev-vdW-DF2": 89.2, "r²SCAN-D4": 78.3, "r²SCAN+rVV10": 89.9, "PBE0-D4": 100.6, "range": "22.3 kJ/mol, 25% of their mean size"}, "enthalpy_at_298_K_kJ_per_mol": {"rev-vdW-DF2": 85.6, "r²SCAN-D4": 74.7, "r²SCAN+rVV10": 86.2, "PBE0-D4": 97.0, "range": "22.3 kJ/mol, 26% of their mean size"}, "entropy_at_298_K_and_1_bar_J_per_mol_K": 151, "zero_point_change_kJ_per_mol": -0.8}, {"change": "2 HgI2, crystal → Hg2I4 (the dimer), gas", "static_energy_kJ_per_mol": {"rev-vdW-DF2": 152.6, "r²SCAN-D4": 129.5, "r²SCAN+rVV10": 148.8, "PBE0-D4": 170.9, "range": "41.4 kJ/mol, 28% of their mean size"}, "enthalpy_at_298_K_kJ_per_mol": {"rev-vdW-DF2": 147.6, "r²SCAN-D4": 124.5, "r²SCAN+rVV10": 143.7, "PBE0-D4": 165.8, "range": "41.3 kJ/mol, 28% of their mean size"}, "entropy_at_298_K_and_1_bar_J_per_mol_K": 212, "zero_point_change_kJ_per_mol": -1.3}], "vapour_pressure_over_the_crystal": {"°C": [25, 100, 150, 200], "log10_Pa": {"rev-vdW-DF2": [-2.1, 0.9, 2.3, 3.4], "r²SCAN-D4": [-0.2, 2.4, 3.7, 4.6], "r²SCAN+rVV10": [-2.2, 0.8, 2.2, 3.3], "PBE0-D4": [-4.1, -0.7, 0.9, 2.1], "range": [3.9, 3.1, 2.8, 2.5]}, "K_at_which_it_is_133_Pa_(1_Torr)": {"rev-vdW-DF2": 416, "r²SCAN-D4": 362, "r²SCAN+rVV10": 419, "PBE0-D4": 472, "range": "110 K, 26% of their mean size"}, "share_of_the_molecules_there": {"HgI2": {"rev-vdW-DF2": 1.0, "r²SCAN-D4": 1.0, "r²SCAN+rVV10": 1.0, "PBE0-D4": 1.0}, "Hg2I4 (the dimer)": {"rev-vdW-DF2": 2.2e-05, "r²SCAN-D4": 8.9e-05, "r²SCAN+rVV10": 9e-05, "PBE0-D4": 3.2e-05}}}, "parts_of_the_first_static_energy_kJ_per_mol": {"the_D4_term_of_r²SCAN-D4": 30.5, "the_D4_term_of_PBE0-D4": 79.3}, "in_rev-vdW-DF2": {"crystal": {"density_g_per_cm3": 6.214, "lowest_optical_modes_at_Γ_cm-1": "13 13 13 14 16 16 17 17 20 20 21 22", "space_group": "P4_2/nmc", "hall_symbol": "P 4n 2n -1n", "cell_Å_and_degrees": [8.803, 8.803, 12.535, 90.0, 90.0, 90.0], "fractional_sites": "Hg 0.7527 0.5000 0.8742; I 0.0000 0.5000 0.7273; I 0.7690 0.7690 0.0000; I 0.5000 0.5000 0.7331"}, "gas": {"HgI2": {"search": "The learned potential OrbMol-v2 relaxed 16 shaken starts, with its groups turned and its ligands swung about the metal. DFT relaxed the shape that it has in the crystal's start, and the potential's lowest. They ended within 0.3 kJ/mol.", "net_unpaired_electrons": 0, "ligand_atoms_at_bonding_distance": "Hg has 2 I", "dipole_D": 0.0, "symmetry_within_0.3_Å": {"symmetry_number": 2}, "lowest_modes_cm-1": "49 49 147 220", "structure_Å": "Hg 0.000 0.000 0.000; I -1.490 -1.561 -1.452; I 1.490 1.560 1.451"}, "Hg2I4 (the dimer)": {"search": "The learned potential OrbMol-v2 relaxed 32 shaken starts, with its groups turned and its ligands swung about the metal. DFT relaxed the shape that it has in the crystal's start.", "net_unpaired_electrons": 0, "ligand_atoms_at_bonding_distance": "Hg has 2 I; Hg has 3 I", "dipole_D": 0.0, "symmetry_within_0.3_Å": {"symmetry_number": 2}, "lowest_modes_cm-1": "7 25 27 30 46 50 53 57 139 141 209 209", "structure_Å": "Hg 0.986 -1.051 -1.553; Hg -0.986 1.051 1.553; I 1.972 -3.440 -1.925; I -1.972 3.440 1.925; I -0.131 -1.450 1.611; I 0.131 1.450 -1.611"}}}, "doubts": ["Some of these results are doubtful; see the notes after them."], "notes_on_the_results": {"doubts": ["One k-point may be too few for the crystal's vibrations (its gap is 2.0 eV, and their cell has forces of up to 0.08 eV/Å), so the entropy and its lowest modes are less sure."]}, "run_times": ["rev-vdW-DF2 relaxation of a crystal and its cell in VASP (24 atoms): 119 s on 16 vCPUs (AMD EPYC).", "rev-vdW-DF2 force constants of a crystal by finite differences in VASP (96 atoms): 7,029 s on 16 vCPUs (Intel Xeon).", "phonons and free energies from the force constants, in Phonopy (24 atoms): 2 s on 4 vCPUs (Intel Xeon).", "single points on a crystal, up to r²SCAN+rVV10, in VASP (24 atoms): 115 s on 16 vCPUs (AMD EPYC).", "single points on a crystal, up to PBE0, in VASP (24 atoms): 648 s on 16 vCPUs (AMD EPYC).", "a search of a molecule's shapes, with the learned potential OrbMol-v2, 2 runs (3 to 6 atoms): 15 to 22 s each on 8 vCPUs (Intel Xeon).", "rev-vdW-DF2 relaxation of a molecule in VASP, 3 runs (3 to 6 atoms): 93 to 562 s each on 16 vCPUs (AMD EPYC, Intel Xeon).", "rev-vdW-DF2 force constants of a molecule by finite differences in VASP, 2 runs (3 to 6 atoms): 455 to 677 s each on 16 vCPUs (AMD EPYC, Intel Xeon).", "single points on a molecule, up to r²SCAN+rVV10, in VASP, 2 runs (3 to 6 atoms): 144 to 150 s each on 16 vCPUs (AMD EPYC, Intel Xeon).", "single points on a molecule, up to PBE0, in VASP, 2 runs (3 to 6 atoms): 93 to 110 s each on 16 vCPUs (AMD EPYC)."]}